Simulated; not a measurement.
{"formula": "PdZr6N4", "space_group": "Cmcm", "property": "relaxed structure and formation energy", "method": {"name": "r²SCAN", "program": "dft", "known_error": "On compounds other than oxides and halides in our tests, it missed measured formation enthalpies by 0.06 eV per atom and volumes by 1.6% on average. Its competing phases and elements may have used any of our builds. Put on one zero, their energies agreed within 0.13 meV per atom in nine of ten, but about one magnetic run in fifty ended in another state."}, "notes": ["A learned potential took the relaxation's first steps, and DFT finished it. No distortion of lower symmetry was looked for, except any that an order of spins or orbitals brings, so the crystal may be unstable against one.", "The hull is built from a list of measured and predicted phases of these elements, in the same method. Most of those were relaxed by a learned potential and then loosely by DFT, which in a few left the potential's cell as it was.", "In our tests the cohesive energies of 22 transition metals missed by 0.4 eV per atom on average, and a compound carries its elements' errors in proportion.", "The states at the Fermi level are averaged over about 0.1 eV.", "A label such as Zr1 counts that element's sites, in the structure's order.", "The formation energy is relative to fcc Pd (ferromagnetic in r²SCAN, unlike the real metal; the moments lower that metal by about 10 meV per Pd atom), ω-Zr (lower in r²SCAN than its usual form) and N₂ molecules.", "Our list of phases has no other structure of this formula, so none was compared."], "structure": {"cell": {"a": 3.3, "b": 11.083, "c": 17.285}, "sites": [["Pd", "4c", 0, 0.1584, 0.25], ["Zr", "4a", 0, 0, 0], ["Zr", "4c", 0, 0.8495, 0.25], ["Zr", "8f", 0, 0.2766, 0.0786], ["Zr", "8f", 0, 0.4628, 0.6498], ["N", "8f", 0, 0.0947, 0.6204], ["N", "8f", 0, 0.3628, 0.5389]], "relaxed_in": "r²SCAN", "before_relaxation": {"source": "a calculated one from the Alexandria database", "space_group": "Cmcm", "cell": {"a": 3.323, "b": 11.157, "c": 17.366}, "sites": [["Pd", "4c", 0, 0.1596, 0.25], ["Zr", "4a", 0, 0, 0], ["Zr", "4c", 0, 0.8497, 0.25], ["Zr", "8f", 0, 0.2766, 0.0782], ["Zr", "8f", 0, 0.4637, 0.6492], ["N", "8f", 0, 0.0947, 0.621], ["N", "8f", 0, 0.3624, 0.5392]]}}, "values": {"formation_energy_eV_per_atom": -1.565, "energy_above_hull_meV_per_atom": 21, "cohesive_energy_eV_per_atom": 6.78, "band_gap_eV": 0.0, "states_at_fermi_level_per_eV_per_atom": 0.37, "unenhanced_sommerfeld_coefficient_mJ_per_K2_per_mol_of_atoms": 0.88, "density_g_per_cm3": 7.46, "volume_Å3_per_atom": 14.37, "magnetic_order": "none", "dimensions_of_bonding": 3, "is_polar": false, "nearest_neighbours_Å": {"Zr–N": 2.21, "Pd–Zr": 2.69}, "neighbours": {"Pd": "9 Zr (6 at 2.69 to 2.74 and 3 at 3.24 to 3.42 Å) and 2 Pd at 3.30 Å", "Zr1": "6 N (2 at 2.33 and 4 at 2.34 Å) and 12 Zr at 3.10 to 3.35 Å [ZrN₆ octahedron]", "Zr2": "2 N at 2.32 Å (149° apart), 3 Pd (2 at 2.69 and 1 at 3.42 Å) and 10 Zr (4 at 3.17, 2 at 3.30 and 4 at 3.49 Å)", "Zr3": "5 N (1 at 2.24, 2 at 2.30 and 2 at 2.36 Å), 12 Zr at 3.14 to 3.49 Å and 1 Pd at 3.24 Å", "Zr4": "3 N (1 at 2.21 and 2 at 2.26 Å), 2 Pd at 2.74 Å and 10 Zr at 3.10 to 3.47 Å", "N1 and N2": "6 Zr at 2.21 to 2.36 Å"}, "lowest_mixture_of_other_formulas": [{"formula": "ZrN", "space_group": "P6_3/mmc", "share_of_atoms": 0.545, "formation_energy_eV_per_atom": -1.953, "structure_is_from": "our own calculations"}, {"formula": "Zr3PdN", "space_group": "Cmcm", "share_of_atoms": 0.455, "formation_energy_eV_per_atom": -1.145, "structure_is_from": "Alexandria"}], "energy_above_that_mixture_meV_per_atom": 21}, "notes_on_the_results": {"notes": ["Through its 2 to 6 N, each Zr shares edges with 0 to 12 Zr, and corners with 6 to 10 Zr (Zr–N–Zr 87 to 180°). That count leaves out Pd.", "The ZrN in the mixture lies 16 meV per atom below a measured form, which is in space group Fm-3m (COD 1538058).", "No lower state came from starting with parallel spins."]}, "run_times": {"relaxation_and_ground_state": ["The learned potential PET-MAD, first guess at the structure, which DFT may not use (22 atoms): 17 s on 4 vCPUs (AMD EPYC).", "r²SCAN single point, 2 runs (22 atoms): 32 s (96 k-points, light settings) and 53 s (40 k-points, spin-polarised) on 4 vCPUs (Intel Xeon).", "r²SCAN single point, 3 runs (22 atoms): from 21 s (96 k-points, spin-polarised, light settings) to 30 s (300 k-points) on 16 vCPUs (Intel Xeon), summing to 73 s.", "r²SCAN relaxation, 2 runs (22 atoms): 29 s (160 k-points, 5 steps) and 49 s (300 k-points, 4 steps) on 16 vCPUs (Intel Xeon).", "r²SCAN single point with band energies (22 atoms, 160 k-points, bands at 143 k-points): 50 s on 16 vCPUs (Intel Xeon).", "Together these used 60 vCPU-minutes."]}}